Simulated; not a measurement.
{"formula": "Na2SnBr5", "space_group": "Cmcm", "property": "relaxed structure and formation energy", "method": {"name": "r²SCAN+rVV10", "program": "dft"}, "notes": ["A learned potential took the relaxation's first steps, and DFT finished it. No distortion of lower symmetry was looked for, except any that an order of spins or orbitals brings, so the crystal may be unstable against one.", "The values with spin–orbit coupling rest on a further run, with no atom moved. All the others leave it out.", "The hull is built from a list of measured and predicted phases of these elements, in the same method. Most of those were relaxed by a learned potential and then loosely by DFT, which in a few left the potential's cell as it was.", "The states at the Fermi level are averaged over about 0.1 eV.", "A label such as Br1 counts that element's sites, in the structure's order.", "The formation energy is relative to bcc Na, grey Sn and solid Br₂.", "Our list of phases has no other structure of this formula, so none was compared."], "caution": "Some of these results are doubtful; see the notes after them.", "values": {"formation_energy_eV_per_atom": -1.202, "energy_above_hull_meV_per_atom": 94, "cohesive_energy_eV_per_atom": 2.84, "band_gap_eV": 0.0, "states_at_fermi_level_per_eV_per_atom": 0.23, "unenhanced_sommerfeld_coefficient_mJ_per_K2_per_mol_of_atoms": 0.55, "density_g_per_cm3": 3.54, "volume_Å3_per_atom": 33.08, "magnetic_order": "none", "formation_energy_with_spin_orbit_eV_per_atom": -1.197, "band_gap_with_spin_orbit_eV": 0.0, "states_at_fermi_level_with_spin_orbit_per_eV_per_atom": 0.24, "dimensions_of_bonding": 3, "is_polar": false, "nearest_neighbours_Å": {"Sn–Br": 2.65, "Na–Br": 2.85}, "neighbours": {"Na": "6 Br at 2.85 to 3.09 Å", "Sn": "6 Br (2 at 2.65, 2 at 2.83 and 2 at 2.85 Å) [SnBr₆ octahedron, angles 86 to 98°]", "Br1": "2 Sn at 2.83 Å and 2 Na at 3.09 Å", "Br2": "1 Sn at 2.65 Å and 2 Na at 2.88 and 3.00 Å", "Br3": "3 Na (2 at 2.85 and 1 at 3.08 Å) and 1 Sn at 2.85 Å"}, "lowest_mixture_of_other_formulas": [{"formula": "Na2SnBr6", "space_group": "P2_1/c", "share_of_atoms": 0.562, "formation_energy_eV_per_atom": -1.226, "structure_is_by_analogy": true}, {"formula": "NaBr", "space_group": "Fm-3m", "share_of_atoms": 0.25, "formation_energy_eV_per_atom": -1.8, "structure_is_from": "the Materials Project"}, {"formula": "SnBr2", "space_group": "Pnma", "share_of_atoms": 0.188, "formation_energy_eV_per_atom": -0.832, "structure_is_from": "the Materials Project"}], "energy_above_that_mixture_meV_per_atom": 94}, "structure": {"cell": {"a": 5.638, "b": 13.753, "c": 13.652}, "sites": [["Na", "8f", 0, 0.1631, 0.0643], ["Sn", "4c", 0, 0.813, 0.25], ["Br", "4c", 0, 0.2912, 0.25], ["Br", "8f", 0, 0.0499, 0.6134], ["Br", "8f", 0, 0.3236, 0.5926]], "relaxed_in": "r²SCAN+rVV10", "before_relaxation": {"source": "a calculated one from the Alexandria database", "space_group": "Cmcm", "cell": {"a": 5.703, "b": 14.599, "c": 13.923}, "sites": [["Na", "8f", 0, 0.1602, 0.0646], ["Sn", "4c", 0, 0.8216, 0.25], ["Br", "4c", 0, 0.2951, 0.25], ["Br", "8f", 0, 0.0489, 0.6115], ["Br", "8f", 0, 0.3112, 0.5966]]}}, "notes_on_the_results": {"notes": ["Through its 6 Br, Na shares edges with 3 Na and 3 Sn, and corners with 3 Na (Na–Br–Na 110 to 163°) and 1 Sn. Through its 6 Br, Sn shares edges with 6 Na, and corners with 2 Na and 2 Sn (Sn–Br–Sn 168°).", "No lower state came from starting with parallel or opposed spins. The first, coarse run had moments, which died in the relaxation.", "Its electrons could fill whole bands, but these overlap the next by at least 1.09 eV.", "In our runs, under 1% of the halogen-rich crystals that began from a measured structure were metals without moments. So the real crystal may distort, split its valences or take moments, and have a gap, though HSE06 seldom opened one in such a metal's own structure."], "on_the_method": {"known_error": "On compounds with a large volume per atom in our tests, it missed measured formation enthalpies by 0.06 eV per atom and volumes by 1.7% on average. Its competing phases and elements may have used any of our builds. Put on one zero, their energies agreed within 0.13 meV per atom in nine of ten, but about one magnetic run in fifty ended in another state."}}, "run_times": {"relaxation_and_ground_state": ["The learned potential PET-MAD, first guess at the structure, which DFT may not use (16 atoms): 11 s on 4 vCPUs (Intel Xeon).", "r²SCAN+rVV10 single point, 2 runs (16 atoms): 21 s (48 k-points, light settings) and 23 s (16 k-points, spin-polarised) on 4 vCPUs (Intel Xeon).", "r²SCAN+rVV10 single point, 9 runs: from 6 s (16 atoms, 180 k-points) to 38 s (32 atoms, 54 k-points, spin-polarised, light settings) on 16 vCPUs, summing to 2.6 min.", "r²SCAN+rVV10 relaxation, 2 runs (16 atoms, 80 k-points, spin-polarised, 7 steps): 37 to 49 s each on 16 vCPUs (Intel Xeon).", "r²SCAN+rVV10 single point with band energies (16 atoms, 80 k-points, bands at 78 k-points): 16 s on 16 vCPUs (Intel Xeon).", "r²SCAN+rVV10 single point with density of states (16 atoms, 75 k-points, 600-point k-mesh for the density of states): 13 s on 16 vCPUs (Intel Xeon).", "r²SCAN+rVV10+SOC single point with density of states (16 atoms, 75 k-points, 600-point k-mesh for the density of states): 1.8 min on 16 vCPUs (Intel Xeon).", "Together these used 1.7 vCPU-hours."]}}